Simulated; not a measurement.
{"formula": "GdCo2Si2", "space_group": "I4/mmm", "property": "plasma frequency and Fermi velocity", "method": {"name": "r²SCAN", "program": "The DFT code and BoltzTraP2 26.3.1", "known_error": "In our tests on 28 metals, its plasma frequencies missed the measured ones by 13% in the median and were mostly too high, most of all in the magnets Fe and FeSn, at 1.7 and 2.6 times the measured."}, "notes": ["BoltzTraP2 interpolated the bands from 2142 irreducible k-points. The sums over the Fermi surface are at 300 K, without spin–orbit coupling. The plasma frequency is Drude's, unscreened. All electrons are taken to have one mean free path λ, which isn't calculated. Correlations that make electrons heavier are left out.", "These are the figures of the magnetic order that is given, and can change much with that order.", "The remaining notes are on the crystal's structure and ground state.", "r²SCAN can choose the wrong magnetic order in a metal."], "values": {"plasma_frequency_eV": 3.15, "rms_fermi_velocity_1e5_m_per_s": 3.6, "resistivity_times_mean_free_path_1e-16_ohm_m2": 20.1, "lowest_plasma_frequency_eV": 3.1, "highest_plasma_frequency_eV": 3.17, "resistivity_times_mean_free_path_along_best_axis_1e-16_ohm_m2": 19.2, "resistivity_times_mean_free_path_along_worst_axis_1e-16_ohm_m2": 22.4}, "structure": {"cell": {"a": 3.863, "c": 9.795}, "sites": [["Gd", "2a", 0, 0, 0], ["Co", "4d", 0, 0.5, 0.25], ["Si", "4e", 0, 0, 0.3696]], "relaxed_in": "r²SCAN", "starting_structure": "a calculated one from the Materials Project"}, "ground_state": {"method": "r²SCAN", "program": "dft", "energy_above_hull_meV_per_atom": 0, "magnetic_order": "antiferromagnetic"}, "notes_on_the_results": {"notes": ["The plasma frequency is 3.17 eV in the ab plane and 3.10 along c, with a root mean square of 3.15.", "The resistivity times λ is 19.2 × 10⁻¹⁶ Ω m² in the ab plane and 22.4 along c, with a harmonic mean of 20.1."]}, "run_times": {"this_property": ["r²SCAN single point with band energies, 13 runs (10 atoms, 588 k-points, spin-polarised): from 12 s (bands at 60 k-points) to 31 s (bands at 355 k-points) on 16 vCPUs, summing to 4.7 min.", "BoltzTraP2, band interpolation and Boltzmann transport, 5 runs (10 atoms, 18 bands): from 4 s (147 irreducible k-points) to 36 s (2,142 irreducible k-points) on 4 vCPUs (Intel Xeon), summing to 61 s.", "Together these used 79 vCPU-minutes."]}}